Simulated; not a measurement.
{"formula": "YSc2Fe", "space_group": "P2_1/m", "property": "altermagnetism and spin splitting", "method": {"name": "r²SCAN", "program": "dft", "known_error": "Its classing of a given order agreed with a second analysis for all 137 antiferromagnets in our tests, so it is as sure as the calculated order and structure."}, "notes": ["These values belong to the calculated collinear order, which may well not be the real one, and another order would have others.", "The remaining notes are on the crystal's structure and ground state.", "r²SCAN puts the magnetic metals Cr, Fe and Co too low in energy beside many of their compounds, so one that has been made can seem unstable, most of all where that element is among its competing phases.", "A non-collinear magnetic order, of which none was calculated, may be lower.", "r²SCAN can give a metal moments that are too large, or that the real one lacks, and can choose the wrong order."], "caution": "The crystal's structure or ground state is in some doubt; see the notes after the results.", "values": {"is_altermagnet": false, "largest_spin_moment_within_a_sphere_μB": 2.47, "best_other_order_less_best_altermagnet_meV_per_magnetic_atom": -82}, "structure": {"cell": {"a": 5.895, "b": 8.528, "c": 7.368, "beta": 92.69}, "sites": [["Y", "2e", 0.1143, 0.25, 0.0297], ["Y", "2e", 0.3801, 0.25, 0.5398], ["Sc", "4f", 0.1542, 0.5635, 0.3439], ["Sc", "4f", 0.3716, 0.5596, 0.813], ["Fe", "2e", 0.5987, 0.25, 0.8896], ["Fe", "2e", 0.9307, 0.25, 0.3693]], "relaxed_in": "r²SCAN", "starting_structure": "a calculated one from the Alexandria database"}, "ground_state": {"method": "r²SCAN", "program": "dft", "energy_above_hull_meV_per_atom": 142, "magnetic_order": "antiferromagnetic"}, "notes_on_the_results": {"notes": ["In the calculated order, spins are parallel out to 3.96 Å, and opposed in all of the Fe1–Fe2 pairs at 4.39 Å and in all of the Fe1–Fe1 pairs at 4.73 Å. An element's sites are numbered as they come in the structure. The real crystal's pattern can be another.", "It isn't an altermagnet, since a translation takes one spin's atoms to the other's, which makes the two spins' bands the same at every k-point. Of the orders that were searched, the best altermagnet lies 82 meV per Fe higher. That compares the best order of each sort on the structure and k-points of the search's rougher runs, and so leaves out what each gains by relaxing.", "The remaining notes are on the crystal's structure and ground state.", "The crystal's relaxation began in space group Pnma with 16 atoms in the primitive cell, and didn't keep that symmetry.", "Against the structure on which the magnetic orders were first compared, the lowest one's relaxation strains the crystal by up to 2.8% and shifts atoms by up to 0.19 Å."]}}